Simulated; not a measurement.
{"material": "amorphous Si₈₀B₂₀ oxynitride with 69% N", "family": "silicate glasses and oxynitrides", "design": {"base": "Si", "second": "B", "second_percent": 20, "third": null, "third_percent": 0, "fourth": null, "fourth_percent": 0, "nitrogen": 69}, "nominal_atomic_percent": {"B": 8.29, "N": 40.4, "O": 18.15, "Si": 33.16}, "method": "One cell of this glass, which learned potentials quenched from the melt and DFT then relaxed. One cell's values scatter about the glass's. Springs kept the hot anions from pairing. So fast a quench leaves more disorder than a real glass has, and the composition may really crystallise or unmix. VASP then calculated the cells in r²SCAN+rVV10 at one k-point, without spin. A cell counts as relaxed if no force is over 0.15 eV/Å. A learned potential proposes how the ions follow a strain or a field, and directions in which it slides are pinned. That can leave one cell's modulus a fifth too high. The moduli are Voigt's averages, an upper bound. Neighbours are counted within 1.32 times the cation's usual distance to its three nearest anions, and their means are over the cations. The mean bond length averages each kind of bond's median. The formation energy is from the elements' crystals and molecules, whose runs had their own cutoff and k-meshes, with no correction. The electrons' responses are plain r²SCAN's. The spectrum is of independent electrons on a finer mesh, with the empty bands raised by HSE06's shift. Tauc's line is fitted where α is 30,000 to 200,000 per cm, and no gap is given where it ends well below the cells' lowest transitions. The index is at 633 nm, from ε∞ in a finite field, with that spectrum's dispersion.", "check_against_measurements": {"summary": "Against measurements on dense films and bulk glasses of oxides and oxynitrides, this method's mean error, and its root-mean-square error in a change, were: density 1% low and 5% (45 cases); Young's modulus 18% low and 21% (29 cases); index 1% high and 3% (34 cases); dielectric constant κ 3% low and 37% (76 cases); Tauc gap 13% low and 23% (31 cases, and 1 with no value). Over amorphous materials of all sorts, they were 1% high and 2% for 50 bond lengths, and 1% high and 13% for 53 coordination numbers. No formation energy or thermal conductivity was compared.", "properties": {"density": {"bar": "met", "least_change_taken_as_resolved": "12%"}, "Young's modulus": {"bar": "missed, with an error in a change of 21% (23% among films), against a bar of 11% and 64% for predicting no change", "least_change_taken_as_resolved": "26%"}, "refractive index": {"bar": "missed, with an error in a change of 4.1% among films, against a bar of 3.5% and 19% for predicting no change", "least_change_taken_as_resolved": "7%"}, "dielectric constant κ": {"bar": "missed, with an error in a change of 37% (45% among films), against a bar of 15% and 90% for predicting no change", "least_change_taken_as_resolved": "57%"}, "Tauc gap": {"bar": "missed, with an error in a change of 23%, against a bar of 9% and 39% for predicting no change", "least_change_taken_as_resolved": "26%"}, "mean bond length": {"bar": "missed, with an error in a change of 2.7% among films, against a bar of 2% and 22% for predicting no change", "least_change_taken_as_resolved": "4%"}, "mean coordination number": {"bar": "missed, with an error in a change of 13% (15% among films), against a bar of 10% and 69% for predicting no change", "least_change_taken_as_resolved": "17%"}}}, "caution": "Some of these results are doubtful; see the notes after them.", "atoms_in_the_cell": {"B": 8, "N": 40, "O": 18, "Si": 33}, "density_g_per_cm3": 2.883, "youngs_modulus_gpa": 202.062, "mean_coordination": 3.829, "mean_bond_length_angstrom": 1.671, "formation_energy_ev_per_atom": -1.527, "static_dielectric_constant": 7.164, "refractive_index": 1.902, "tauc_gap_ev": 4.584, "bulk_modulus_gpa": 132.298, "shear_modulus_gpa": 81.12, "electronic_dielectric_constant": 3.532, "hse06_gap_between_levels_at_gamma_ev": 4.716, "failures": [], "structure_from_the_learned_potential": {"cubic_cell_side_angstrom": 10.25, "positions_angstrom": {"B": [[5.718, 9.962, 9.437], [2.855, 5.778, 2.954], [7.747, 9.175, 0.536], [4.017, 7.981, 10.073], [4.885, 3.461, 7.47], [4.953, 6.8, 1.888], [9.743, 7.767, 3.194], [9.513, 0.608, 8.128]], "N": [[2.525, 8.29, 0.278], [4.911, 9.187, 0.142], [4.08, 6.507, 3.02], [8.662, 3.993, 7.748], [6.324, 10.179, 5.724], [7.132, 10.203, 9.924], [4.189, 7.359, 8.5], [8.676, 7.002, 2.897], [10.031, 9.483, 8.146], [2.565, 2.68, 5.155], [5.894, 5.377, 4.896], [0.032, 3.331, 5.266], [2.418, 0.902, 9.965], [1.57, 7.539, 6.953], [9.458, 6.594, 8.478], [7.091, 7.899, 4.826], [8.667, 5.74, 5.944], [4.208, 7.751, 5.615], [0.363, 8.694, 3.537], [0.991, 4.875, 6.866], [4.024, 0.391, 5.512], [2.73, 9.477, 7.768], [0.485, 0.272, 1.121], [8.204, 7.996, 10.067], [8.009, 9.493, 1.963], [5.053, 0.4, 8.323], [8.637, 5.126, 0.779], [9.978, 1.683, 8.942], [8.508, 1.952, 1.333], [5.126, 3.022, 3.717], [6.681, 6.304, 7.32], [0.71, 3.194, 0.659], [9.644, 1.055, 3.664], [2.853, 5.038, 4.363], [1.193, 0.1, 5.79], [2.037, 5.557, 1.798], [5.491, 9.208, 3.18], [6.394, 6.962, 2.048], [3.118, 2.976, 2.284], [5.57, 1.271, 1.405]], "O": [[5.668, 5.329, 9.462], [7.736, 2.982, 4.691], [7.633, 8.63, 7.452], [0.242, 7.193, 0.787], [4.34, 6.838, 0.687], [7.205, 4.49, 2.812], [5.455, 3.778, 1.09], [9.083, 9.522, 5.564], [2.786, 1.731, 7.453], [7.254, 2.567, 9.478], [9.648, 3.728, 2.889], [4.854, 3.015, 8.75], [8.407, 1.133, 7.434], [4.492, 4.788, 7.223], [3.232, 10.142, 2.091], [5.378, 2.582, 6.536], [3.158, 4.108, 10.147], [1.675, 5.998, 9.323]], "Si": [[9.199, 6.596, 0.074], [7.074, 1.488, 0.48], [3.468, 3.35, 3.924], [1.788, 6.791, 0.524], [0.993, 6.25, 7.875], [0.835, 1.576, 10.237], [6.493, 3.92, 4.141], [7.594, 9.142, 5.914], [5.198, 6.061, 8.109], [2.117, 9.86, 0.897], [8.172, 5.629, 7.645], [4.832, 2.642, 2.06], [4.832, 9.944, 1.741], [9.271, 0.497, 2.062], [2.567, 1.135, 5.915], [8.807, 8.338, 8.493], [0.031, 9.976, 4.577], [9.264, 2.681, 4.078], [4.995, 9.351, 4.854], [4.751, 4.099, 9.94], [1.168, 9.227, 7.152], [7.077, 8.256, 3.013], [3.304, 0.608, 8.544], [7.102, 6.376, 5.597], [3.319, 7.989, 7.186], [9.369, 3.536, 1.306], [1.614, 4.049, 5.489], [9.632, 4.396, 6.354], [2.18, 3.924, 1.181], [8.497, 2.47, 8.444], [5.306, 0.917, 6.639], [4.375, 6.245, 4.694], [7.703, 5.846, 2.125]]}}, "structure_relaxed_by_dft": {"cubic_cell_side_angstrom": 10.236, "positions_angstrom": {"B": [[5.719, 9.95, 9.407], [2.849, 5.781, 2.955], [7.724, 9.159, 0.536], [4.011, 7.974, 10.054], [4.872, 3.461, 7.458], [4.947, 6.785, 1.881], [9.754, 7.729, 3.186], [9.49, 0.609, 8.104]], "N": [[2.515, 8.291, 0.273], [4.909, 9.182, 0.131], [4.081, 6.496, 3.021], [8.646, 3.993, 7.74], [6.324, 10.171, 5.693], [7.125, 10.187, 9.911], [4.185, 7.357, 8.488], [8.672, 6.975, 2.907], [10.005, 9.471, 8.143], [2.553, 2.667, 5.143], [5.889, 5.359, 4.894], [0.037, 3.306, 5.276], [2.422, 0.915, 9.95], [1.562, 7.531, 6.952], [9.446, 6.591, 8.47], [7.073, 7.887, 4.816], [8.665, 5.737, 5.94], [4.204, 7.749, 5.61], [0.375, 8.673, 3.51], [0.993, 4.865, 6.868], [4.024, 0.395, 5.499], [2.721, 9.475, 7.762], [0.485, 0.287, 1.113], [8.167, 7.974, 10.055], [7.999, 9.477, 1.962], [5.056, 0.408, 8.295], [8.627, 5.113, 0.782], [9.966, 1.685, 8.915], [8.494, 1.952, 1.339], [5.117, 3.01, 3.715], [6.667, 6.298, 7.301], [0.707, 3.205, 0.646], [9.64, 1.044, 3.661], [2.843, 5.03, 4.369], [1.186, 0.096, 5.786], [2.027, 5.56, 1.806], [5.478, 9.181, 3.171], [6.388, 6.934, 2.048], [3.109, 2.985, 2.282], [5.565, 1.269, 1.409]], "O": [[5.685, 5.321, 9.445], [7.732, 2.963, 4.697], [7.614, 8.619, 7.439], [0.233, 7.191, 0.794], [4.324, 6.827, 0.682], [7.201, 4.463, 2.818], [5.452, 3.773, 1.093], [9.081, 9.478, 5.545], [2.783, 1.743, 7.435], [7.24, 2.565, 9.466], [9.656, 3.712, 2.894], [4.84, 3.015, 8.738], [8.374, 1.141, 7.409], [4.467, 4.791, 7.216], [3.227, 10.131, 2.09], [5.386, 2.593, 6.52], [3.163, 4.12, 10.138], [1.663, 5.99, 9.319]], "Si": [[9.178, 6.589, 0.083], [7.064, 1.488, 0.484], [3.462, 3.347, 3.923], [1.785, 6.792, 0.533], [0.987, 6.24, 7.871], [0.838, 1.591, 10.211], [6.484, 3.898, 4.152], [7.584, 9.129, 5.899], [5.194, 6.06, 8.098], [2.109, 9.856, 0.892], [8.157, 5.628, 7.639], [4.82, 2.638, 2.059], [4.829, 9.927, 1.735], [9.259, 0.493, 2.06], [2.561, 1.125, 5.905], [8.778, 8.329, 8.49], [0.04, 9.946, 4.562], [9.26, 2.664, 4.084], [4.984, 9.331, 4.845], [4.754, 4.103, 9.929], [1.158, 9.215, 7.153], [7.065, 8.236, 3.013], [3.31, 0.622, 8.528], [7.1, 6.364, 5.584], [3.311, 7.986, 7.178], [9.357, 3.531, 1.311], [1.613, 4.035, 5.497], [9.616, 4.385, 6.345], [2.173, 3.932, 1.176], [8.482, 2.473, 8.429], [5.314, 0.923, 6.614], [4.378, 6.24, 4.692], [7.693, 5.823, 2.133]]}}, "notes_on_the_results": {"known_limit": "Over the 6 cells of amorphous Si₈₀B₂₀ oxynitride with 69% N, 3 of the 49 B atoms have only two neighbours. The learned potential's fast quench often leaves such atoms, so boron's coordination here, and the properties that depend on it, needn't be a real glass's."}, "run_times": ["melt and quench on the learned potential PET-MAD-S 1.6 (with VASP's single points, to correct its pressure), 6 runs (99 to 101 atoms): 4,828 to 7,001 s each on 4 vCPUs (AMD EPYC).", "r²SCAN+rVV10 relaxation in VASP, 6 runs (99 to 101 atoms): 240 to 465 s each on 16 vCPUs (AMD EPYC).", "r²SCAN response to a field in VASP, 4 runs (99 to 101 atoms): 711 to 1,186 s each on 16 vCPUs (AMD EPYC).", "r²SCAN+rVV10 force constants in VASP, 4 runs (99 to 101 atoms): 324 to 720 s each on 16 vCPUs (AMD EPYC, Intel Xeon).", "r²SCAN+rVV10 elastic constants in VASP, 6 runs (99 to 101 atoms): 525 to 801 s each on 16 vCPUs (AMD EPYC, Intel Xeon).", "HSE06 levels in VASP, 4 runs (99 to 101 atoms): 52 to 141 s each on 16 vCPUs (AMD EPYC).", "r²SCAN optical spectrum in VASP, 4 runs (99 to 101 atoms): 275 to 393 s each on 16 vCPUs (AMD EPYC, Intel Xeon)."]}